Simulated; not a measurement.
{"formula": "AgInSnTe4", "space_group": "I-4", "property": "relaxed structure and formation energy", "method": {"name": "r²SCAN+rVV10", "program": "dft", "known_error": "On compounds with a large volume per atom in our tests, it missed measured formation enthalpies by 0.06 eV per atom and volumes by 1.7% on average. Its competing phases and elements may have used any of our builds. Put on one zero, their energies agreed within 0.13 meV per atom in nine of ten, but about one magnetic run in fifty ended in another state."}, "notes": ["A learned potential took the relaxation's first steps, and DFT finished it. No distortion of lower symmetry was looked for, except any that an order of spins or orbitals brings, so the crystal may be unstable against one.", "The values with spin–orbit coupling rest on a further run, with no atom moved. All the others leave it out.", "The hull is built from a list of measured and predicted phases of these elements, in the same method. Most of those were relaxed by a learned potential and then loosely by DFT, which in a few left the potential's cell as it was.", "In our tests the cohesive energies of 22 transition metals missed by 0.4 eV per atom on average, and a compound carries its elements' errors in proportion.", "The formation energy is relative to fcc Ag, fcc In, grey Sn and trigonal Te.", "Our list of phases has no other structure of this formula, so none was compared.", "r²SCAN+rVV10 puts Cu's and Ag's filled d levels too high, so such a compound's gap is typically 0.6 to 1.1 eV too narrow, and can close.", "With spin–orbit coupling a gap in r²SCAN+rVV10 is usually too narrow, so it needn't be nearer the real one than the gap without."], "values": {"formation_energy_eV_per_atom": -0.268, "energy_above_hull_meV_per_atom": 5, "cohesive_energy_eV_per_atom": 3.03, "band_gap_eV": 0.94, "gap_is_direct": true, "least_direct_gap_eV": 0.94, "density_g_per_cm3": 5.93, "volume_Å3_per_atom": 34.1, "magnetic_order": "none", "formation_energy_with_spin_orbit_eV_per_atom": -0.264, "band_gap_with_spin_orbit_eV": 0.69, "least_direct_gap_with_spin_orbit_eV": 0.69, "dimensions_of_bonding": 3, "is_polar": false, "nearest_neighbours_Å": {"Sn–Te": 2.78, "Ag–Te": 2.79, "In–Te": 2.82}, "neighbours": {"Ag": "4 Te at 2.79 Å [AgTe₄ tetrahedron]", "In": "4 Te at 2.82 Å [InTe₄ tetrahedron, angles 104 to 121°]", "Sn": "4 Te at 2.78 Å [SnTe₄ tetrahedron]", "Te": "1 Sn at 2.78 Å, 1 Ag at 2.79 Å and 1 In at 2.82 Å"}, "lowest_mixture_of_other_formulas": [{"formula": "AgSnTe2", "space_group": "R-3m", "share_of_atoms": 0.516, "formation_energy_eV_per_atom": -0.208, "structure_is_by_analogy": true}, {"formula": "In2Te5", "space_group": "I4/m", "share_of_atoms": 0.258, "formation_energy_eV_per_atom": -0.309, "structure_is_by_analogy": true}, {"formula": "AgIn5Te8", "space_group": "C2", "share_of_atoms": 0.194, "formation_energy_eV_per_atom": -0.401, "structure_is_from": "the Materials Project"}, {"formula": "Sn3Te4", "space_group": "R-3m", "share_of_atoms": 0.032, "formation_energy_eV_per_atom": -0.252, "structure_is_from": "Alexandria"}], "energy_above_that_mixture_meV_per_atom": 5}, "structure": {"cell": {"a": 6.244, "c": 12.245}, "sites": [["Ag", "2a", 0, 0, 0], ["In", "2c", 0, 0.5, 0.25], ["Sn", "2b", 0, 0, 0.5], ["Te", "8g", 0.2207, 0.2768, 0.6371]], "relaxed_in": "r²SCAN+rVV10", "before_relaxation": {"source": "a guess, made by putting other elements into another crystal's structure, and relaxing or resizing it with learned potentials", "space_group": "I-4", "cell": {"a": 6.33, "c": 12.174}, "sites": [["Ag", "2a", 0, 0, 0], ["In", "2c", 0, 0.5, 0.25], ["Sn", "2b", 0, 0, 0.5], ["Te", "8g", 0.2231, 0.2735, 0.637]]}}, "notes_on_the_results": {"notes": ["Through its 4 Te, Ag shares corners with 4 In and 4 Sn. Through its 4 Te, In shares corners with 4 Ag and 4 Sn. Through its 4 Te, Sn shares corners with 4 Ag and 4 In.", "The relaxed crystal is itself among the listed phases, one built by analogy with a form of AgInSnSe₄.", "No moments survive from a start with parallel spins.", "The band gap is direct, at Γ."]}, "run_times": {"relaxation_and_ground_state": ["The learned potential PET-MAD, first guess at the structure, which DFT may not use (7 atoms): 11 s on 4 vCPUs (Intel Xeon).", "r²SCAN+rVV10 single point, 4 runs (7 atoms): from 12 s (4×4×4 k-mesh) to 21 s (6×6×6 k-mesh) on 4 vCPUs (AMD EPYC), summing to 63 s.", "r²SCAN+rVV10 relaxation (7 atoms, 75 k-points, 6 steps): 19 s on 4 vCPUs (AMD EPYC).", "r²SCAN+rVV10 single point with band energies (7 atoms, 5×5×5 k-mesh, bands at 80 k-points): 11 s on 16 vCPUs (AMD EPYC).", "r²SCAN+rVV10 single point with band energies (7 atoms, 5×5×5 k-mesh, bands at 16 k-points): 17 s on 4 vCPUs (AMD EPYC).", "r²SCAN+rVV10+SOC single point with band energies, 2 runs (7 atoms, 4×4×4 k-mesh): 12 s (bands at 8 k-points) and 13 s (with a search for the band edges over many further k-points) on 16 vCPUs (AMD EPYC).", "Together these used 17 vCPU-minutes."]}}